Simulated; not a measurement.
{"formula": "Cs2ReCl6", "space_group": "Fm-3m", "property": "Bader charges", "method": {"name": "r²SCAN+rVV10, with Bader's analysis of the density", "program": "our DFT code", "known_error": "In our tests on over 100 crystals, our DFT code's and VASP's mean charges of an element differed by 0.01 e in the median, and by about 0.3 e at most, in perchlorates, where our DFT code's match a calculation with all the electrons."}, "notes": ["A Bader charge is not an oxidation state: in a salt it's usually smaller, and in an alloy it also counts how the atoms share the space.", "Our own script averages the atoms' charges, and gives any maximum of the density on a bond between two like atoms of a non-metal or metalloid to those atoms.", "The values leave out spin–orbit coupling.", "The remaining notes are on the crystal's structure and ground state.", "Without a U, the gap in r²SCAN+rVV10 of a compound with moments on an open d shell can be several times too narrow.", "The magnetic orders were compared without spin–orbit coupling, which is strong on Re, and can change which is lowest.", "r²SCAN+rVV10 can choose the wrong magnetic order, or give one to a crystal that really has none."], "structure": {"cell": {"a": 10.168}, "sites": [["Cs", "8c", 0.25, 0.25, 0.25], ["Re", "4a", 0, 0, 0], ["Cl", "24e", 0.233, 0, 0]], "relaxed_in": "r²SCAN+rVV10", "starting_structure": "a measured one from the Crystallography Open Database"}, "values": {"mean_charges_e": {"Cs": 0.88, "Re": 1.82, "Cl": -0.6}, "mean_basin_volumes_Å3": {"Cs": 35.0, "Re": 13.3, "Cl": 29.7}}, "ground_state": {"method": "r²SCAN+rVV10", "program": "our DFT code", "energy_above_hull_meV_per_atom": 0, "magnetic_order": "antiferromagnetic"}, "run_times": {"this_property": ["Our DFT code, r²SCAN+rVV10 single point with Bader charges (18 atoms, 108 k-points, spin-polarised): 19 s on 16 vCPUs (AMD EPYC)."]}}